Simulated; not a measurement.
{"formula": "TbN", "space_group": "Fm-3m", "property": "electronic permittivity and Born charges", "method": {"name": "HSE06 perturbation theory, with the ions held, on the structure from r²SCAN", "program": "our DFT code", "known_error": "In our tests of HSE06 on 19 crystals without moments, the electronic permittivity was typically 2% from the measured one, and at worst 35% too low, but no tested crystal had 4f in the core."}, "notes": ["The indices and the reflectance, at normal incidence, hold well below the gap and above the vibrations, and the polarisability is by Clausius and Mossotti's relation.", "The structure's stability wasn't tested in HSE06.", "The remaining notes are on the crystal's structure and ground state.", "Tb is calculated as trivalent, with its 4f electrons held in the core, so their moment and levels are left out. Its PAW file is pslibrary's, regenerated with an added f projector that was set by agreement with VASP."], "caution": "Some of these results are doubtful; see the notes after them.", "structure": {"cell": {"a": 4.926}, "sites": [["Tb", "4a", 0, 0, 0], ["N", "4b", 0.5, 0.5, 0.5]], "relaxed_in": "r²SCAN", "starting_structure": "a measured one from the Crystallography Open Database"}, "values": {"electronic_permittivity": 9.1, "refractive_index": 3.02, "principal_refractive_indices": [3.016, 3.016, 3.016], "birefringence": 0.0, "reflectance_below_the_gap": 0.252, "electronic_polarisability_Å3_per_formula_unit": 5.21, "electronic_permittivity_tensor": [[9.1, 0, 0], [0, 9.1, 0], [0, 0, 9.1]], "born_charges_e": [{"site": "Tb", "mean": 4.43}, {"site": "N", "mean": -4.43}]}, "ground_state": {"method": "r²SCAN", "program": "our DFT code", "energy_above_hull_meV_per_atom": 0, "magnetic_order_without_4f_moments": "none"}, "notes_on_the_results": {"notes": ["Where the gap without exact exchange is narrow or closed, as it is here, HSE06's electronic permittivity can be far off.", "The remaining notes are on the crystal's structure and ground state.", "In r²SCAN, a gap as narrow as this crystal's is often half the real one, or less."]}, "run_times": {"this_property": ["Our DFT code, HSE06 single point (2 atoms, 7×7×7 k-mesh): 11 s on 16 vCPUs (AMD EPYC).", "Our DFT code, HSE06 DFPT permittivity and Born charges with their ground state (2 atoms, 7×7×7 k-mesh, 10×10×10 non-uniform k-mesh for the field's response in a reduced basis, 4×4×4 k-mesh for the exact exchange in that response): 92 s on 16 vCPUs (AMD EPYC).", "Together these used 27 vCPU-minutes."]}}